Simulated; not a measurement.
{"formula": "CaFeGe2O6", "space_group": "C2/c", "property": "relaxed structure and formation energy", "method": {"name": "r²SCAN+U (U = 2.5 eV on Fe)", "program": "dft", "known_error": "On oxides and halides with a U in our tests, it missed measured formation enthalpies by 0.03 eV per atom and volumes by 1% on average. Its competing phases and elements may have used any of our builds. Put on one zero, their energies agreed within 0.13 meV per atom in nine of ten, but about one magnetic run in fifty ended in another state."}, "notes": ["A learned potential took the relaxation's first steps, and DFT finished it. No distortion of lower symmetry was looked for, except any that an order of spins or orbitals brings, so the crystal may be unstable against one.", "The hull is built from a list of measured and predicted phases of these elements, in the same method. Most of those were relaxed by a learned potential and then loosely by DFT, which in a few left the potential's cell as it was.", "The energies of the metals with a U, and of O₂, F₂ and Cl₂, each have a shift that is fitted to measured formation enthalpies.", "A label such as O1 counts that element's sites, in the structure's order.", "The formation energy is relative to fcc Ca, Fe's fitted energy, diamond Ge and O₂'s fitted energy.", "Its gap is called direct or indirect in the zone of the magnetic cell, which is twice as large as the crystal's primitive cell and folds its bands.", "In our tests on oxides, the gap in r²SCAN with a U missed measured ones by 0.5 eV on average, and was about as often too wide as too narrow.", "r²SCAN+U can choose the wrong magnetic order, or give one to a crystal that really has none."], "caution": "Some of these results are doubtful; see the notes after them.", "structure": {"cell": {"a": 10.187, "b": 9.055, "c": 5.433, "beta": 103.82}, "sites": [["Ca", "4e", 0, 0.1948, 0.25], ["Fe", "4e", 0, 0.588, 0.25], ["Ge", "8f", 0.2139, 0.0985, 0.7713], ["O", "8f", 0.1116, 0.4053, 0.142], ["O", "8f", 0.1324, 0.2581, 0.6521], ["O", "8f", 0.1427, 0.0332, 0.0232]], "relaxed_in": "r²SCAN+U (U = 2.5 eV on Fe)", "before_relaxation": {"source": "a calculated one from the Materials Project", "space_group": "P-1", "cell": {"a": 5.514, "b": 6.843, "c": 6.971, "alpha": 83.15, "beta": 79.4, "gamma": 79.61}, "sites": [["Ca", "2i", 0.2486, 0.1964, 0.3027], ["Fe", "2i", 0.2508, 0.5906, 0.909], ["Ge", "2i", 0.2271, 0.1172, 0.8103], ["Ge", "2i", 0.2721, 0.686, 0.3849], ["O", "2i", 0.0245, 0.8917, 0.3227], ["O", "2i", 0.1444, 0.2966, 0.9801], ["O", "2i", 0.1494, 0.61, 0.6234], ["O", "2i", 0.3455, 0.8743, 0.89], ["O", "2i", 0.3609, 0.5169, 0.2064], ["O", "2i", 0.4776, 0.1742, 0.6092]]}}, "values": {"formation_energy_eV_per_atom": -2.208, "energy_above_hull_meV_per_atom": 6, "band_gap_eV": 1.48, "gap_is_direct": true, "least_direct_gap_eV": 1.48, "density_g_per_cm3": 4.6, "volume_Å3_per_atom": 12.17, "magnetic_order": "antiferromagnetic", "kind_of_order_is_decided_in_this_method": true, "net_moment_μB_per_formula_unit": 0.0, "dimensions_of_bonding": 3, "is_polar": false, "nearest_neighbours_Å": {"Ge–O": 1.72, "Fe–O": 2.09, "Ca–O": 2.35}, "neighbours": {"Ca": "8 O at 2.35 to 2.75 Å", "Fe": "6 O (2 at 2.09, 2 at 2.16 and 2 at 2.17 Å) [FeO₆ octahedron, angles 80 to 97°]", "Ge": "4 O at 1.72 to 1.82 Å [GeO₄ tetrahedron, angles 101 to 120°]", "O1": "1 Ge at 1.73 Å, 2 Fe at 2.16 and 2.17 Å and 1 Ca at 2.36 Å", "O2": "1 Ge at 1.72 Å, 1 Fe at 2.09 Å (Ge–O–Fe 138°) and 1 Ca at 2.35 Å", "O3": "2 Ge at 1.80 and 1.82 Å (128° apart) and 2 Ca at 2.57 and 2.75 Å"}, "shortest_distances_of_other_pairs_Å": {"Fe–Fe": 3.15, "Ge–Ge": 3.25, "Ca–Ge": 3.25, "Ca–Fe": 3.35, "Fe–Ge": 3.39}, "lowest_mixture_of_other_formulas": [{"formula": "CaGe2O5", "space_group": "Pbam", "share_of_atoms": 0.457, "formation_energy_eV_per_atom": -2.377, "structure_is_from": "the Materials Project"}, {"formula": "Ca3Fe2Ge3O12", "space_group": "Ia-3d", "share_of_atoms": 0.286, "formation_energy_eV_per_atom": -2.442, "structure_is_from": "the Materials Project"}, {"formula": "Fe2GeO4", "space_group": "Fd-3m", "share_of_atoms": 0.25, "formation_energy_eV_per_atom": -1.718, "structure_is_from": "the Materials Project"}, {"formula": "Ge", "share_of_atoms": 0.007}], "energy_above_that_mixture_meV_per_atom": 6}, "notes_on_the_results": {"notes": ["The crystal's relaxation began in space group P-1 with 20 atoms in the primitive cell, and ended within 0.03 Å of the higher symmetry of space group C2/c.", "Through its 8 O, Ca shares edges with 2 Ca, 3 Fe and 4 Ge, and corners with 4 Ge. Through its 6 O, Fe shares edges with 3 Ca and 2 Fe, and corners with 6 Ge. Through its 4 O, Ge shares edges with 2 Ca, and corners with 2 Ca, 3 Fe and 2 Ge (Ge–O–Ge 128°).", "The CaGe₂O₅ in the mixture lies 2 meV per atom below a measured form, which is in space group P-1 (COD 8103645).", "No other structure of this formula was found to lie lower.", "Occupations of the d shells' natural orbitals, out of 1 for each spin, with U = 2.5 eV on Fe: Fe, majority 1.00 × 3, 0.99 × 2 and minority 0.98, 0.10, 0.09, 0.03 × 2.", "The electrons with a U may settle in several states, and this is the lowest that a search found in this cell."]}, "run_times": {"relaxation_and_ground_state": ["The learned potential PET-OMat, first guess at the structure, which DFT may not use (20 atoms): 9 s on 4 vCPUs (AMD EPYC).", "r²SCAN+U single point, 3 runs (spin-polarised): from 28 s (40 atoms, 12 k-points, light settings) to 52 s (20 atoms, 45 k-points) on 4 vCPUs (Intel Xeon), summing to 2.1 min.", "r²SCAN+U single point, 2 runs (20 atoms, 45 k-points, spin-polarised): 14 to 15 s each on 16 vCPUs (AMD EPYC).", "r²SCAN+U search for the lowest filling of the orbitals, 2 runs (spin-polarised, light settings): 12 s (40 atoms, 6 k-points) and 33 s (20 atoms, 12 k-points) on 16 vCPUs (AMD EPYC).", "r²SCAN+U relaxation, 3 runs (spin-polarised): from 44 s (20 atoms, 45 k-points, 8 steps) to 56 s (20 atoms, 192 k-points, 2 steps) on 16 vCPUs (AMD EPYC), summing to 2.5 min.", "r²SCAN+U relaxation, 3 runs (spin-polarised): from 5 s (20 atoms, 168 k-points, 2 steps) to 6 s (40 atoms, 20 k-points, 8 steps) on one H100 GPU, summing to 17 s.", "r²SCAN+U single point (20 atoms, 45 k-points, light settings): 15 s on 4 vCPUs (AMD EPYC).", "r²SCAN+U single point, 13 runs (spin-polarised, light settings): from 10 s (20 atoms, 48 k-points) to 23 s (40 atoms, 24 k-points) on 16 vCPUs (AMD EPYC), summing to 3.5 min.", "r²SCAN+U single point with band energies (40 atoms, 96 k-points, bands at 86 k-points, spin-polarised): 98 s on 16 vCPUs (AMD EPYC).", "r²SCAN+U single point with band energies (40 atoms, 96 k-points, bands at 29 k-points, spin-polarised): 5 s on one H100 GPU.", "Together these used 2.5 vCPU-hours and 22 s of an H100."]}}